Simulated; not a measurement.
{"formula": "LaVO3", "space_group": "P2_1/c", "property": "electronic permittivity and Born charges", "method": {"name": "HSE06 perturbation theory, with the ions held, on the structure from r²SCAN+U (U = 1 eV on V), in its magnetic order", "program": "dft", "known_error": "In our tests of HSE06 on 15 magnetic insulators, beside four in which it gave no value or didn't finish, the electronic permittivity was typically 6% from the measured one, and no crystal's mean error was much over 10%, except in two compounds of Eu, whose values were 20 and 51% too high."}, "notes": ["The indices and the reflectance, at normal incidence, hold well below the gap and above the vibrations, and the polarisability is by Clausius and Mossotti's relation. A single permittivity is a mean over directions, and the single index and the reflectance follow from the mean electronic permittivity. The principal indices are listed lowest first, and the birefringence is their spread.", "Tensors have x along a and y in the plane of a and b, and a Born tensor is that of the atom at its site's listed position, with a row for each direction of the field. An element's sites are numbered in the structure's order.", "The structure's stability wasn't tested in HSE06.", "The remaining notes are on the crystal's structure and ground state.", "In our tests on oxides, the gap in r²SCAN with a U missed measured ones by 0.5 eV on average, and was about as often too wide as too narrow.", "r²SCAN+U can choose the wrong magnetic order, or give one to a crystal that really has none.", "With a U, an order of the d orbitals can distort a crystal far more than it really does."], "caution": "Some of these results are doubtful; see the notes after them.", "structure": {"cell": {"a": 5.558, "b": 5.501, "c": 9.679, "beta": 124.84}, "sites": [["La", "4e", 0.2464, 0.0289, 0.7505], ["V", "2a", 0, 0, 0], ["V", "2d", 0.5, 0, 0.5], ["O", "4e", 0.1756, 0.2186, 0.4593], ["O", "4e", 0.2363, 0.7179, 0.4581], ["O", "4e", 0.3293, 0.0133, 0.2534]], "relaxed_in": "r²SCAN+U (U = 1 eV on V)", "starting_structure": "a measured one from the Crystallography Open Database"}, "values": {"electronic_permittivity": 5.09, "refractive_index": 2.26, "principal_refractive_indices": [2.195, 2.274, 2.299], "birefringence": 0.104, "reflectance_below_the_gap": 0.149, "electronic_polarisability_Å3_per_formula_unit": 8.36, "electronic_permittivity_tensor": [[5.28, 0, -0.05], [0, 5.17, 0], [-0.05, 0, 4.82]], "born_charges_e": [{"site": "La", "mean": 4.28, "tensor": [[4.47, 0.25, -0.02], [0.14, 4.25, 0.01], [-0.04, 0.02, 4.1]]}, {"site": "V1", "mean": 3.66, "tensor": [[4.05, 0.14, -0.4], [0.07, 3.85, 0.06], [-0.39, -0.04, 3.07]]}, {"site": "V2", "mean": 3.62, "tensor": [[3.82, 0.09, 0.12], [0.12, 3.38, -0.07], [0.07, 0.01, 3.66]]}, {"site": "O1", "mean": -2.65, "tensor": [[-2.91, 0.67, 0.03], [0.69, -2.94, -0.11], [0.04, -0.15, -2.11]]}, {"site": "O2", "mean": -2.66, "tensor": [[-2.96, -0.6, 0.07], [-0.7, -2.9, -0.08], [0.05, -0.1, -2.11]]}, {"site": "O3", "mean": -2.6, "tensor": [[-2.53, 0.16, 0.06], [0.15, -2.03, 0.02], [0.11, 0.02, -3.25]]}]}, "ground_state": {"method": "r²SCAN+U", "program": "dft", "energy_above_hull_meV_per_atom": 0, "magnetic_order": "antiferromagnetic"}, "notes_on_the_results": {"notes": ["Where the gap without exact exchange is narrow or closed, as it is here, HSE06's electronic permittivity can be far off.", "The remaining notes are on the crystal's structure and ground state.", "The crystal's structure is within 0.1 Å of space group Pnma.", "The crystal's relaxation began in space group Pnma with 20 atoms in the primitive cell, and didn't keep that symmetry.", "The lowest calculated mixture of competing phases rests on the fitted energy of V, with which that metal's compounds are usually off by 0.1 eV for each of its atoms, and seldom by over 0.3. Alloys and other metal-rich compounds of V are left out in r²SCAN+U, and one of them might lower the mixture."]}, "run_times": {"this_property": ["HSE06 single point (20 atoms, 36 k-points, spin-polarised): 8.4 min on 16 vCPUs (AMD EPYC).", "HSE06 DFPT permittivity and Born charges with their ground state (20 atoms, 36 k-points, spin-polarised): 38 min on 16 vCPUs (AMD EPYC).", "Together these used 12 vCPU-hours."]}}